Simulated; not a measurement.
{"formula": "Ag2Cu2TiS4", "space_group": "I-42m", "property": "phonon spectrum", "method": {"name": "harmonic phonons by finite displacements in r²SCAN", "program": "The DFT code for the forces and phonopy 4.13 for the interpolation, with our own scripts for the force constants and sums", "known_error": "In our tests of r²SCAN on insulators without moments, the highest optical frequency at Γ, without any longitudinal shift, was typically 1.3% from the measured one (91 crystals) and the entropy at 298 K 1.2% (62), with nine in ten within about 6 and 4%, but one soft polar mode was 30% too low."}, "notes": ["The force constants are from frozen waves at 4 distinct wavevectors, on a superlattice that is at least 11 Å across.", "The LO–TO splitting is from Born charges and ε∞ found by perturbation theory with r²SCAN.", "The optical frequencies at Γ are without the shift of the longitudinal modes.", "The sums over the modes are given whether or not the crystal survives to each temperature, and leave out anharmonicity and thermal expansion.", "An instability between the calculated wavevectors could be missed, as could a weak one to a uniform strain.", "The Debye temperature is that of a Debye spectrum with the same mean frequency, and can lie far from the usual one, which rests on the sound waves.", "The dispersion's lines are in the reciprocal axes of the conventional cell, and run from Γ up to the wave that doubles the primitive cell. A point with * is interpolated, which is least sure for the lowest branches, and can make a real mode imaginary. At ζ = 0 the longitudinal modes have their shift for that direction.", "Wavevectors q are in the reciprocal axes of the conventional cell.", "The remaining notes are on the crystal's structure and ground state.", "r²SCAN puts Cu's and Ag's filled d levels too high, so such a compound's gap is typically 0.6 to 1.1 eV too narrow, and can close."], "structure": {"cell": {"a": 5.528, "c": 11.691}, "sites": [["Ag", "4e", 0, 0, 0.2545], ["Cu", "4c", 0, 0.5, 0], ["Ti", "2a", 0, 0, 0], ["S", "8i", 0.2453, 0.2453, 0.107]], "relaxed_in": "r²SCAN", "starting_structure": "a calculated one, made by putting other elements into a structure from the Materials Project or the Crystallography Open Database and relaxing it with the learned potential PET-OMat"}, "values": {"has_imaginary_modes": false, "highest_frequency_cm-1": 445, "optical_frequencies_at_gamma_cm-1": [47, 47, 69, 69, 83, 91, 118, 124, 124, 179, 193, 193, 225, 225, 241, 245, 260, 260, 263, 272, 397, 420, 426, 426], "highest_longitudinal_frequency_at_gamma_cm-1": 445, "frequencies_at_zone_boundary_cm-1": {"q = (1/2, 0, 1/2)": [25, 38, 49, 62, 70, 71, 79, 97, 99, 116, 117, 150, 179, 196, 197, 218, 232, 238, 244, 252, 263, 264, 272, 385, 417, 435, 441], "q = (0, 0, 1)": [28, 28, 46, 46, 76, 76, 80, 80, 102, 103, 126, 126, 187, 197, 197, 222, 222, 241, 246, 257, 258, 258, 274, 389, 425, 425, 436], "q = (1/2, 1/2, 0)": [31, 37, 45, 49, 52, 73, 93, 95, 98, 124, 132, 162, 180, 181, 192, 218, 230, 234, 235, 250, 260, 273, 281, 394, 430, 430, 436]}, "dispersion_cm-1": {"(ζ, 0, 0)": {"ζ = 0": [0, 0, 0, 47, 47, 69, 71, 83, 91, 118, 124, 125, 179, 193, 196, 225, 225, 241, 245, 260, 260, 263, 272, 397, 420, 426, 445], "ζ = 1/2*": [25, 39, 48, 62, 65, 76, 82, 90, 102, 114, 119, 149, 180, 196, 197, 218, 232, 236, 245, 252, 263, 264, 272, 386, 417, 435, 440], "ζ = 1": [28, 28, 46, 46, 76, 76, 80, 80, 102, 103, 126, 126, 187, 197, 197, 222, 222, 241, 246, 257, 258, 258, 274, 389, 425, 425, 436]}, "(ζ, ζ, 0)": {"ζ = 0": [0, 0, 0, 47, 47, 69, 71, 83, 91, 118, 124, 125, 179, 193, 196, 225, 225, 241, 245, 260, 260, 263, 272, 397, 420, 426, 445], "ζ = 1/4*": [34, 38, 44, 46, 64, 68, 84, 90, 98, 117, 123, 138, 183, 187, 199, 220, 222, 241, 245, 255, 256, 269, 275, 391, 421, 431, 442], "ζ = 1/2": [31, 37, 45, 49, 52, 73, 93, 95, 98, 124, 132, 162, 180, 181, 192, 218, 230, 234, 235, 250, 260, 273, 281, 394, 430, 430, 436]}, "(0, 0, ζ)": {"ζ = 0": [0, 0, 0, 47, 47, 69, 69, 83, 91, 120, 124, 124, 181, 193, 193, 225, 225, 242, 245, 260, 260, 263, 272, 397, 426, 426, 434], "ζ = 1/2*": [22, 22, 46, 46, 58, 72, 72, 81, 90, 117, 125, 125, 184, 195, 195, 223, 223, 243, 244, 259, 259, 260, 273, 393, 426, 426, 435], "ζ = 1": [28, 28, 46, 46, 76, 76, 80, 80, 102, 103, 126, 126, 187, 197, 197, 222, 222, 241, 246, 257, 258, 258, 274, 389, 425, 425, 436]}}, "density_of_states": {"bin_width_cm-1": 25, "percent_of_modes": [1, 12, 8, 12, 7, 4, 1, 10, 6, 10, 14, 1, 0, 0, 0, 4, 3, 8]}, "mean_frequency_cm-1": 192, "mean_frequency_by_element_cm-1": {"Ag": 71, "Cu": 127, "Ti": 295, "S": 260}, "debye_temperature_of_the_mean_frequency_K": 369, "widest_gap_cm-1": 104, "branch_groups": [{"branches": 12, "range_cm-1": [0, 162], "kinetic_energy_percent": {"Ag": 48, "Cu": 38, "S": 11}}, {"branches": 3, "range_cm-1": [178, 204], "kinetic_energy_percent": {"S": 44, "Ti": 32, "Cu": 20}}, {"branches": 8, "range_cm-1": [216, 281], "kinetic_energy_percent": {"S": 84}}, {"branches": 1, "range_cm-1": [385, 397], "kinetic_energy_percent": {"S": 99}}, {"branches": 3, "range_cm-1": [417, 445], "kinetic_energy_percent": {"S": 54, "Ti": 44}}], "zero_point_energy_meV_per_atom": 35.8, "vibrational_free_energy_meV_per_atom": {"50 K": 35, "100 K": 30, "200 K": 9, "298 K": -21, "600 K": -157, "1000 K": -396}, "vibrational_entropy_J_per_K_mol_atoms": {"50 K": 5.6, "100 K": 13.2, "200 K": 25.6, "298 K": 34.3, "600 K": 50.8, "1000 K": 63.4}, "isochoric_heat_capacity_J_per_K_mol_atoms": {"50 K": 7.9, "100 K": 14.5, "200 K": 20.6, "298 K": 22.7, "600 K": 24.3, "1000 K": 24.7}, "isochoric_specific_heat_at_298_K_J_per_g_K": 0.394, "mean_on_site_force_constant_N_per_m": {"Ag": 43, "Cu": 76, "Ti": 291, "S": 146}, "rms_displacement_along_one_axis_at_298_K_Å": {"Ag": 0.166, "Cu": 0.13, "Ti": 0.084, "S": 0.112}, "rms_displacement_along_one_axis_at_0_K_Å": {"Ag": 0.054, "Cu": 0.052, "Ti": 0.041, "S": 0.052}, "rms_displacement_by_axis_at_298_K_Å": {"Ag": {"c": 0.11, "perpendicular to c": 0.187}, "Cu": {"c": 0.154, "perpendicular to c": 0.116}, "Ti": {"c": 0.091, "perpendicular to c": 0.081}, "S": {"c": 0.122, "perpendicular to c": 0.108}}}, "ground_state": {"method": "r²SCAN", "program": "dft", "energy_above_hull_meV_per_atom": 0, "magnetic_order": "none"}, "notes_on_the_results": {"notes": ["The zone's boundary is listed only where a wave doubles the cell. The softest mode there has 74% of its kinetic energy on Ag, 15% on S and 11% on Cu, and moves the atoms mostly perpendicular to c. Ag moves furthest."]}, "run_times": {"this_property": ["r²SCAN single point, 11 runs (9 atoms, 128 k-points): 17 to 30 s each on 4 vCPUs (AMD EPYC), summing to 4.8 min.", "r²SCAN single point, 28 runs (18 atoms, 64 k-points): 14 to 21 s each on 16 vCPUs (AMD EPYC), summing to 7.9 min.", "r²SCAN DFPT permittivity and Born charges with their ground state (9 atoms, 75 k-points, further k-points of its own for the field's response): 34 s on 4 vCPUs (AMD EPYC).", "phonopy, phonon spectrum and thermal properties from given force constants (9 atoms): 3 s on 4 vCPUs (AMD EPYC).", "phonopy, phonon density of states from given force constants (9 atoms): 2 s on 4 vCPUs (AMD EPYC).", "phonopy, phonon dispersion from given force constants (9 atoms): 2 s on 4 vCPUs (AMD EPYC).", "Together these used 2.5 vCPU-hours."]}}